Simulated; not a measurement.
{"material": "amorphous Si₅₉Mg₄₁ oxynitride with 36% N", "family": "silicate glasses and oxynitrides", "design": {"base": "Si", "second": "Mg", "second_percent": 41, "third": null, "third_percent": 0, "fourth": null, "fourth_percent": 0, "nitrogen": 36}, "nominal_atomic_percent": {"Mg": 17.47, "N": 20.66, "O": 36.74, "Si": 25.13}, "method": "One cell of this glass, which learned potentials quenched from the melt and DFT then relaxed. One cell's values scatter about the glass's. Springs kept the hot anions from pairing. So fast a quench leaves more disorder than a real glass has, and the composition may really crystallise or unmix. VASP then calculated the cells in r²SCAN+rVV10 at one k-point, without spin. A cell counts as relaxed if no force is over 0.15 eV/Å. A learned potential proposes how the ions follow a strain or a field, and directions in which it slides are pinned. That can leave one cell's modulus a fifth too high. The moduli are Voigt's averages, an upper bound. Neighbours are counted within 1.32 times the cation's usual distance to its three nearest anions, and their means are over the cations. The mean bond length averages each kind of bond's median. The formation energy is from the elements' crystals and molecules, whose runs had their own cutoff and k-meshes, with no correction. The electrons' responses are plain r²SCAN's. The spectrum is of independent electrons on a finer mesh, with the empty bands raised by HSE06's shift. Tauc's line is fitted where α is 30,000 to 200,000 per cm, and no gap is given where it ends well below the cells' lowest transitions. The index is at 633 nm, from ε∞ in a finite field, with that spectrum's dispersion.", "check_against_measurements": {"summary": "Against measurements on dense films and bulk glasses of oxides and oxynitrides, this method's mean error, and its root-mean-square error in a change, were: density 1% low and 5% (45 cases); Young's modulus 18% low and 21% (29 cases); index 1% high and 3% (34 cases); dielectric constant κ 3% low and 37% (76 cases); Tauc gap 13% low and 23% (31 cases, and 1 with no value). Over amorphous materials of all sorts, they were 1% high and 2% for 50 bond lengths, and 1% high and 13% for 53 coordination numbers. No formation energy or thermal conductivity was compared.", "properties": {"density": {"bar": "met", "least_change_taken_as_resolved": "12%"}, "Young's modulus": {"bar": "missed, with an error in a change of 21% (23% among films), against a bar of 11% and 64% for predicting no change", "least_change_taken_as_resolved": "26%"}, "refractive index": {"bar": "missed, with an error in a change of 4.1% among films, against a bar of 3.5% and 19% for predicting no change", "least_change_taken_as_resolved": "7%"}, "dielectric constant κ": {"bar": "missed, with an error in a change of 37% (45% among films), against a bar of 15% and 90% for predicting no change", "least_change_taken_as_resolved": "45%"}, "Tauc gap": {"bar": "missed, with an error in a change of 23%, against a bar of 9% and 39% for predicting no change", "least_change_taken_as_resolved": "26%"}, "mean bond length": {"bar": "missed, with an error in a change of 2.7% among films, against a bar of 2% and 22% for predicting no change", "least_change_taken_as_resolved": "4%"}, "mean coordination number": {"bar": "missed, with an error in a change of 13% (15% among films), against a bar of 10% and 69% for predicting no change", "least_change_taken_as_resolved": "17%"}}}, "atoms_in_the_cell": {"Mg": 17, "N": 20, "O": 37, "Si": 25}, "density_g_per_cm3": 2.724, "youngs_modulus_gpa": 117.929, "mean_coordination": 4.286, "mean_bond_length_angstrom": 1.853, "formation_energy_ev_per_atom": -2.274, "bulk_modulus_gpa": 77.376, "shear_modulus_gpa": 47.324, "failures": [], "structure_from_the_learned_potential": {"cubic_cell_side_angstrom": 10.687, "positions_angstrom": {"Mg": [[2.887, 9.993, 0.665], [5.528, 4.547, 7.479], [7.852, 9.788, 5.944], [2.874, 5.467, 1.662], [10.126, 6.0, 2.203], [10.576, 6.167, 5.429], [5.76, 3.179, 10.279], [4.662, 0.427, 9.01], [2.315, 2.123, 2.883], [6.711, 1.592, 6.793], [1.51, 10.633, 5.265], [7.552, 3.558, 1.86], [4.877, 4.796, 3.795], [9.396, 1.172, 4.81], [8.031, 3.656, 8.241], [9.697, 8.921, 9.931], [2.082, 7.773, 3.23]], "N": [[5.739, 10.315, 7.238], [7.254, 7.954, 6.578], [5.241, 10.048, 0.054], [0.946, 4.761, 8.256], [2.992, 3.431, 4.26], [6.639, 7.608, 1.117], [7.506, 10.126, 2.575], [10.405, 6.879, 10.006], [8.084, 9.501, 0.296], [0.445, 4.832, 3.777], [10.64, 10.157, 8.546], [5.044, 0.765, 2.579], [1.342, 8.909, 10.569], [0.194, 1.884, 3.222], [6.955, 1.638, 0.824], [5.198, 9.886, 4.469], [9.117, 7.768, 2.679], [3.712, 5.499, 7.92], [4.158, 1.715, 10.666], [3.091, 9.76, 6.119]], "O": [[9.614, 6.414, 7.388], [1.718, 0.8, 1.312], [6.724, 4.706, 0.519], [1.525, 2.723, 9.882], [6.22, 2.825, 8.455], [8.384, 5.642, 5.393], [6.837, 4.183, 3.685], [2.953, 10.052, 8.767], [2.493, 3.532, 1.501], [2.759, 3.199, 6.948], [9.625, 0.785, 1.118], [4.829, 5.642, 1.997], [9.117, 3.191, 4.453], [1.782, 5.436, 5.901], [9.419, 4.094, 2.0], [3.319, 9.106, 2.441], [4.957, 4.129, 5.706], [2.74, 0.51, 3.917], [0.202, 0.964, 6.172], [6.677, 8.378, 9.084], [7.217, 5.483, 7.85], [7.233, 0.903, 4.78], [4.533, 1.528, 5.929], [9.595, 4.329, 9.368], [0.305, 9.851, 2.801], [2.929, 6.009, 3.643], [2.492, 6.302, 10.393], [4.54, 8.014, 7.677], [1.783, 8.131, 7.926], [10.115, 2.205, 8.314], [0.479, 7.837, 4.438], [9.377, 9.765, 4.775], [5.051, 6.428, 10.15], [1.199, 6.803, 1.683], [7.525, 3.336, 6.326], [3.878, 4.153, 10.172], [8.516, 0.586, 7.11]], "Si": [[6.36, 0.161, 3.617], [0.289, 0.654, 2.051], [5.878, 6.073, 0.848], [7.838, 4.093, 4.956], [10.26, 3.459, 3.259], [1.377, 9.418, 8.961], [7.975, 6.468, 6.835], [3.943, 10.312, 3.322], [4.596, 10.515, 5.939], [6.071, 8.62, 7.602], [7.877, 8.546, 1.886], [2.924, 2.899, 0.084], [1.173, 7.259, 0.1], [10.053, 8.79, 3.682], [10.082, 0.707, 7.556], [10.316, 5.772, 8.778], [3.751, 5.693, 9.539], [5.358, 0.867, 0.906], [8.052, 0.345, 1.144], [2.361, 4.768, 7.306], [3.796, 2.991, 5.675], [6.464, 8.886, 10.591], [2.039, 4.831, 4.349], [0.314, 3.361, 9.011], [3.176, 8.847, 7.482]]}}, "structure_relaxed_by_dft": {"cubic_cell_side_angstrom": 10.66, "positions_angstrom": {"Mg": [[2.907, 9.962, 0.654], [5.502, 4.534, 7.476], [7.84, 9.765, 5.913], [2.851, 5.461, 1.675], [10.094, 5.987, 2.181], [10.545, 6.16, 5.405], [5.737, 3.17, 10.251], [4.658, 0.441, 8.965], [2.325, 2.11, 2.88], [6.693, 1.586, 6.761], [1.488, 10.574, 5.258], [7.535, 3.553, 1.848], [4.863, 4.803, 3.798], [9.377, 1.187, 4.806], [8.007, 3.629, 8.224], [9.676, 8.884, 9.905], [2.094, 7.762, 3.245]], "N": [[5.726, 10.285, 7.216], [7.229, 7.929, 6.534], [5.232, 10.02, 0.037], [0.928, 4.749, 8.247], [2.985, 3.419, 4.258], [6.626, 7.586, 1.113], [7.488, 10.113, 2.565], [10.363, 6.863, 10.011], [8.068, 9.476, 0.295], [0.446, 4.821, 3.757], [10.601, 10.123, 8.528], [5.025, 0.773, 2.566], [1.351, 8.894, 10.548], [0.202, 1.874, 3.208], [6.94, 1.639, 0.814], [5.196, 9.859, 4.453], [9.092, 7.749, 2.686], [3.694, 5.505, 7.899], [4.145, 1.709, 10.636], [3.084, 9.701, 6.089]], "O": [[9.584, 6.412, 7.379], [1.745, 0.803, 1.301], [6.704, 4.69, 0.507], [1.508, 2.709, 9.86], [6.19, 2.8, 8.428], [8.374, 5.622, 5.381], [6.813, 4.178, 3.667], [2.945, 10.035, 8.724], [2.477, 3.528, 1.501], [2.759, 3.188, 6.952], [9.616, 0.786, 1.097], [4.806, 5.615, 1.988], [9.088, 3.18, 4.414], [1.76, 5.418, 5.893], [9.399, 4.084, 1.969], [3.323, 9.076, 2.425], [4.958, 4.109, 5.699], [2.725, 0.495, 3.919], [0.209, 0.974, 6.167], [6.691, 8.354, 9.049], [7.192, 5.46, 7.833], [7.219, 0.922, 4.765], [4.521, 1.515, 5.923], [9.551, 4.322, 9.359], [0.319, 9.819, 2.769], [2.93, 5.998, 3.65], [2.468, 6.27, 10.384], [4.536, 7.987, 7.675], [1.77, 8.097, 7.915], [10.056, 2.196, 8.314], [0.491, 7.836, 4.444], [9.371, 9.767, 4.755], [5.028, 6.427, 10.127], [1.2, 6.806, 1.702], [7.528, 3.318, 6.311], [3.864, 4.141, 10.142], [8.485, 0.577, 7.088]], "Si": [[6.346, 0.177, 3.603], [0.307, 0.655, 2.032], [5.86, 6.06, 0.845], [7.819, 4.08, 4.938], [10.243, 3.449, 3.231], [1.372, 9.4, 8.943], [7.952, 6.449, 6.824], [3.937, 10.282, 3.316], [4.579, 10.477, 5.922], [6.064, 8.596, 7.576], [7.858, 8.53, 1.884], [2.908, 2.885, 0.085], [1.166, 7.251, 0.116], [10.038, 8.779, 3.667], [10.048, 0.703, 7.544], [10.277, 5.767, 8.773], [3.729, 5.683, 9.519], [5.347, 0.862, 0.893], [8.041, 0.351, 1.133], [2.348, 4.76, 7.299], [3.785, 2.977, 5.668], [6.456, 8.857, 10.555], [2.031, 4.817, 4.344], [0.292, 3.351, 9.0], [3.166, 8.803, 7.46]]}}, "run_times": ["melt and quench on the learned potential PET-MAD-S 1.6 (with VASP's single points, to correct its pressure), 6 runs (96 to 99 atoms): 5,670 to 6,690 s each on 4 vCPUs (AMD EPYC).", "r²SCAN+rVV10 relaxation in VASP, 6 runs (96 to 99 atoms): 228 to 336 s each on 16 vCPUs (AMD EPYC, Intel Xeon).", "r²SCAN response to a field in VASP, 4 runs (96 to 99 atoms): 773 to 982 s each on 16 vCPUs (AMD EPYC).", "r²SCAN+rVV10 force constants in VASP, 4 runs (96 to 99 atoms): 386 to 585 s each on 16 vCPUs (AMD EPYC, Intel Xeon).", "r²SCAN+rVV10 elastic constants in VASP, 6 runs (96 to 99 atoms): 530 to 942 s each on 16 vCPUs (AMD EPYC).", "HSE06 levels in VASP, 4 runs (96 to 99 atoms): 117 to 148 s each on 16 vCPUs (AMD EPYC).", "r²SCAN optical spectrum in VASP, 4 runs (96 to 99 atoms): 315 to 411 s each on 16 vCPUs (AMD EPYC, Intel Xeon)."]}